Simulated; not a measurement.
{"material": "amorphous SiO₂/largely crystalline HfO₂ with an oxide layer of 50% Ca and 50% U", "family": "dipole layers between amorphous silica and largely crystalline hafnia", "design": {"dopant": "U", "codopant": "Ca", "share": 50}, "added_cations_1e14_per_cm2": {"Ca": 3.63, "U": 3.63}, "method": "Learned potentials made this structure. NEP89 quenched the two films, and PET-MAD relaxed them, and then, with every mass set to 25 u, melted the middle of the stack at 5000 K, held it at 3200 K for 4.5 ps, cooled it to 1400 K in 9 ps and then to 100 K, and relaxed it. r²SCAN at 500 eV (PAW, Γ point, dipole correction) then relaxed it for up to 12 steps, towards 0.12 eV/Å. Atoms tagged 0 stayed where the potentials put them, and those tagged 2 moved as one body. The undoped stacks' and crystalline oxides' values were calculated beforehand in the DFT code, with the same PAW files. A threshold shift is the vacuum step of a blank, which is the same stack with a layer of HfO₂, less this stack's.", "check_against_measurements": "This method missed its check: for six elements, differences between mean shifts were 0.32 V off, where 0.25 was allowed and predicting no change gives 0.44. That supports a large change's direction, and not its size. The other quantities are unchecked. No measured shift was compared for Ca. No measured shift was compared for U.", "limits": "There is no silicon channel, gate metal or fixed charge, and the layer was put at the interface by hand. The potentials have no explicit long-range electrostatics. PET-MAD's energies favour large dipoles more than r²SCAN's do, so it probably exaggerates differences between layers. The slab's free faces can set its gap. The melt's height is fixed by an assumed volume for each oxide, which the added thickness mostly repeats.", "note": "This is one small glass. Its step scatters from glass to glass by 0.6 to 1.2 V, depending on the layer, so only the mean of many is a prediction. A state's shares are as the DFT code divides it among the atoms, and another division would give other shares.", "zero_of_the_shifts": "The blank only adds HfO₂ to HfO₂, which should shift nothing, yet its vacuum step lies 0.26 ± 0.05 V from that of the stack with no layer, for an unknown cause. So the zero of these shifts is unsure by about that much, and those from the blank were mostly more negative than the measured ones.", "threshold_shift_of_all_cells_V": {"mean": -0.321, "standard_error": 0.074, "cells": 124, "mean_from_the_stack_with_no_layer": -0.041}, "r2SCAN": {"vacuum_step_hafnia_less_silica_eV": 0.305, "slab_gap_eV": 1.378, "highest_filled_state_shares": {"O": 0.95, "Si": 0.0, "Hf": 0.05, "U": 0.0, "Ca": 0.0}, "lowest_empty_state_shares": {"O": 0.13, "Si": 0.0, "Hf": 0.0, "U": 0.87, "Ca": 0.0}, "threshold_shift_V": -1.95, "largest_force_left_eV_per_angstrom": 0.217, "dopants": {"Ca": {"effective_coordination_number": 4.6, "oxygen_bond_angstrom": 2.336, "share_of_its_oxygens_on_Si": 0.42, "share_of_its_oxygens_on_Hf": 0.58}, "U": {"effective_coordination_number": 4.23, "oxygen_bond_angstrom": 1.997, "share_of_its_oxygens_on_Si": 0.06, "share_of_its_oxygens_on_Hf": 0.53}}, "Si_O_Si_bridges": 44, "oxygens_on_one_Si": 8, "O_O_bonds": 0}, "structure_from_the_learned_potentials": {"cell_angstrom": [10.5, 10.5, 29.0], "elements": "O O O O O O Si Si Si O O O Si O Si Si Si Si O O O O O Si O O O Si O O Si O O O Si O O O Si O O Si O O O O O Si Si O Si O O O O O Si O O Si O Si O Si Si Si O O Si O O O O Hf Hf O Hf Hf O O Hf O O O Hf O O O O O O O Hf O Hf O O O O O Hf Hf O O O Hf Hf Hf O Hf O Hf O O O Hf O Hf O O O O O Hf O O O O O Hf O O Hf O Hf O O O Hf O O Hf Hf O U Ca O O Ca U O O O O U Ca O Ca U O O O O O O O O O", "tags": "110011000000110100011000011101011011011011000001000010111000010101010111122221121222212121222121212221222112111121121212212111122212111111112212111111111111111111111111", "positions_angstrom": [[0.874, 5.588, 11.855], [3.202, 5.744, 10.572], [2.245, 6.961, 5.793], [9.739, 0.756, 5.006], [0.176, 1.19, 10.48], [6.163, 1.059, 12.955], [4.377, 3.445, 6.574], [8.325, 4.834, 6.355], [2.793, 5.748, 6.721], [3.972, 4.904, 5.942], [1.731, 2.239, 8.644], [9.006, 8.667, 5.334], [4.911, 0.6, 11.99], [4.343, 9.58, 12.418], [6.05, 4.673, 8.582], [6.308, 2.534, 13.931], [5.438, 9.182, 6.411], [8.047, 7.608, 6.131], [8.058, 1.578, 6.777], [1.936, 2.777, 11.372], [4.006, 8.145, 10.135], [2.16, 9.079, 7.544], [0.265, 2.458, 6.583], [9.608, 6.411, 8.366], [4.755, 3.789, 8.135], [6.842, 4.111, 9.93], [2.461, 7.695, 12.216], [0.561, 10.188, 10.944], [3.973, 8.956, 5.735], [6.733, 6.077, 11.718], [6.451, 1.424, 6.655], [6.68, 3.55, 12.715], [3.335, 5.491, 13.232], [10.213, 9.863, 7.213], [10.125, 5.022, 10.953], [0.14, 3.873, 9.931], [1.187, 9.284, 5.136], [5.551, 6.166, 9.139], [2.356, 2.194, 12.815], [9.506, 5.06, 7.467], [9.449, 6.203, 9.966], [2.472, 6.045, 12.014], [5.422, 9.258, 8.054], [1.712, 4.614, 7.193], [3.032, 2.526, 6.461], [6.487, 8.022, 6.004], [5.645, 2.652, 5.943], [4.015, 6.629, 9.48], [9.346, 2.083, 5.917], [3.34, 6.514, 8.034], [2.411, 8.58, 6.008], [6.914, 4.845, 7.202], [5.006, 0.483, 10.392], [8.411, 7.38, 7.74], [0.326, 9.255, 9.668], [7.308, 1.969, 15.109], [1.006, 2.512, 10.08], [0.404, 7.352, 8.137], [8.251, 6.157, 5.418], [1.647, 2.975, 7.215], [6.047, 0.08, 5.851], [3.255, 8.842, 11.4], [5.942, 1.275, 8.188], [7.206, 4.586, 11.546], [10.173, 9.781, 5.592], [5.975, 10.435, 9.138], [8.738, 3.546, 5.433], [7.257, 9.846, 9.844], [0.667, 8.96, 8.157], [2.25, 3.337, 13.956], [2.191, 10.048, 11.161], [1.588, 1.034, 13.656], [2.236, 3.703, 16.42], [1.984, 4.41, 22.461], [8.981, 4.403, 22.467], [0.232, 0.268, 22.17], [0.237, 6.993, 23.563], [5.241, 5.475, 18.406], [7.408, 8.85, 12.659], [7.235, 5.519, 22.183], [9.189, 5.521, 18.716], [7.235, 0.27, 22.176], [5.486, 5.849, 23.994], [0.216, 2.99, 21.979], [3.733, 1.74, 23.562], [5.492, 4.359, 20.297], [1.982, 0.6, 23.98], [10.062, 2.88, 15.433], [5.481, 3.038, 23.947], [0.485, 6.356, 19.433], [1.992, 8.293, 23.926], [3.751, 8.242, 21.974], [0.228, 1.741, 23.562], [7.927, 2.243, 18.036], [3.742, 6.995, 23.562], [3.825, 3.982, 18.325], [8.988, 8.29, 23.94], [4.374, 8.259, 15.25], [1.988, 5.853, 23.986], [1.976, 3.04, 23.929], [5.487, 9.655, 22.458], [0.067, 8.297, 19.926], [8.984, 0.595, 23.987], [3.736, 0.27, 22.168], [5.492, 8.291, 23.937], [7.174, 3.188, 19.686], [2.027, 0.032, 17.913], [5.487, 4.404, 22.47], [5.567, 7.275, 19.167], [3.806, 2.738, 19.918], [1.977, 9.139, 20.284], [1.429, 2.103, 15.56], [5.478, 0.595, 23.985], [2.679, 1.303, 19.22], [9.572, 0.023, 15.091], [7.231, 1.741, 23.569], [7.332, 7.901, 17.011], [8.983, 9.654, 22.46], [9.005, 1.515, 12.887], [8.99, 5.848, 23.991], [3.741, 2.991, 21.981], [8.874, 8.085, 14.682], [3.739, 5.517, 22.178], [3.525, 4.648, 15.064], [4.62, 5.816, 16.468], [2.146, 4.12, 20.274], [6.7, 6.152, 14.711], [8.974, 3.038, 23.945], [7.229, 2.988, 21.984], [1.985, 9.659, 22.454], [8.563, 7.404, 19.339], [0.233, 5.516, 22.177], [3.891, 8.333, 19.833], [8.691, 10.068, 17.425], [8.972, 1.538, 16.493], [8.837, 4.315, 20.27], [3.473, 9.086, 17.985], [9.012, 9.614, 20.29], [1.866, 4.901, 18.525], [5.556, 1.993, 19.281], [0.231, 8.24, 21.977], [7.239, 6.995, 23.569], [3.144, 7.503, 16.6], [7.241, 8.239, 21.979], [7.248, 8.936, 18.916], [7.386, 7.732, 10.468], [9.818, 6.805, 16.902], [10.15, 9.629, 12.118], [2.908, 9.819, 14.432], [6.569, 7.909, 14.985], [5.03, 3.104, 14.784], [6.655, 9.75, 15.056], [2.96, 0.82, 16.248], [0.48, 9.118, 18.154], [8.393, 10.371, 13.164], [5.533, 1.562, 17.003], [5.394, 9.504, 20.351], [0.068, 5.072, 15.59], [9.851, 8.725, 16.307], [3.852, 1.669, 12.528], [0.461, 1.153, 17.128], [0.04, 4.407, 17.79], [8.864, 4.487, 11.776], [1.578, 8.762, 15.898], [7.155, 4.814, 18.293], [2.101, 6.08, 15.683], [3.128, 6.567, 18.58], [6.169, 10.114, 17.99]]}, "structure_after_r2SCAN": {"cell_angstrom": [10.5, 10.5, 29.0], "elements": "O O O O O O Si Si Si O O O Si O Si Si Si Si O O O O O Si O O O Si O O Si O O O Si O O O Si O O Si O O O O O Si Si O Si O O O O O Si O O Si O Si O Si Si Si O O Si O O O O Hf Hf O Hf Hf O O Hf O O O Hf O O O O O O O Hf O Hf O O O O O Hf Hf O O O Hf Hf Hf O Hf O Hf O O O Hf O Hf O O O O O Hf O O O O O Hf O O Hf O Hf O O O Hf O O Hf Hf O U Ca O O Ca U O O O O U Ca O Ca U O O O O O O O O O", "tags": "110011000000110100011000011101011011011011000001000010111000010101010111122221121222212121222121212221222112111121121212212111122212111111112212111111111111111111111111", "positions_angstrom": [[0.794, 5.53, 11.808], [3.204, 5.665, 10.592], [2.245, 6.961, 5.793], [9.739, 0.756, 5.006], [0.153, 1.191, 10.477], [6.014, 1.048, 12.768], [4.377, 3.445, 6.574], [8.325, 4.834, 6.355], [2.793, 5.748, 6.721], [3.972, 4.904, 5.942], [1.731, 2.239, 8.644], [9.006, 8.667, 5.334], [4.755, 0.528, 11.882], [4.27, 9.495, 12.284], [6.05, 4.673, 8.582], [6.123, 2.456, 13.799], [5.438, 9.182, 6.411], [8.047, 7.608, 6.131], [8.058, 1.578, 6.777], [1.951, 2.89, 11.205], [3.976, 8.086, 10.058], [2.16, 9.079, 7.544], [0.265, 2.458, 6.583], [9.608, 6.411, 8.366], [4.755, 3.789, 8.135], [6.838, 4.092, 9.905], [2.378, 7.627, 12.1], [0.473, 10.173, 10.936], [3.973, 8.956, 5.735], [6.609, 6.071, 11.623], [6.451, 1.424, 6.655], [6.537, 3.536, 12.651], [3.124, 5.457, 13.319], [10.213, 9.863, 7.213], [10.025, 4.989, 10.93], [-0.022, 3.824, 9.892], [1.187, 9.284, 5.136], [5.535, 6.155, 9.11], [2.205, 2.182, 12.625], [9.506, 5.06, 7.467], [9.39, 6.186, 9.947], [2.398, 5.971, 12.011], [5.422, 9.258, 8.054], [1.712, 4.614, 7.193], [3.032, 2.526, 6.461], [6.487, 8.022, 6.004], [5.645, 2.652, 5.943], [3.989, 6.556, 9.488], [9.346, 2.083, 5.917], [3.34, 6.514, 8.034], [2.411, 8.58, 6.008], [6.914, 4.845, 7.202], [4.858, 0.448, 10.283], [8.411, 7.38, 7.74], [0.266, 9.279, 9.628], [7.064, 1.845, 14.966], [0.931, 2.518, 10.026], [0.404, 7.352, 8.137], [8.251, 6.157, 5.418], [1.647, 2.975, 7.215], [6.047, 0.08, 5.851], [3.187, 8.764, 11.289], [5.942, 1.275, 8.188], [7.112, 4.585, 11.532], [10.173, 9.781, 5.592], [5.937, 10.447, 9.13], [8.738, 3.546, 5.433], [7.226, 9.909, 9.858], [0.667, 8.96, 8.157], [2.048, 3.258, 13.805], [2.107, 9.963, 11.128], [1.242, 1.031, 13.224], [1.878, 3.334, 16.2], [1.729, 4.48, 21.871], [8.726, 4.474, 21.877], [-0.023, 0.338, 21.579], [-0.018, 7.063, 22.972], [5.091, 5.546, 17.875], [7.076, 8.74, 12.291], [6.98, 5.589, 21.592], [8.896, 5.497, 18.111], [6.98, 0.34, 21.586], [5.231, 5.92, 23.403], [-0.039, 3.06, 21.388], [3.478, 1.81, 22.972], [5.192, 4.447, 19.714], [1.727, 0.67, 23.389], [9.718, 2.714, 15.057], [5.226, 3.108, 23.356], [0.269, 6.34, 18.79], [1.737, 8.363, 23.335], [3.496, 8.312, 21.384], [-0.027, 1.812, 22.971], [8.029, 2.162, 17.947], [3.487, 7.066, 22.972], [3.701, 4.056, 17.526], [8.733, 8.361, 23.349], [4.017, 8.255, 14.759], [1.733, 5.924, 23.395], [1.72, 3.11, 23.338], [5.232, 9.725, 21.868], [-0.224, 8.217, 19.366], [8.729, 0.665, 23.397], [3.481, 0.34, 21.577], [5.237, 8.362, 23.347], [6.96, 3.206, 19.211], [1.694, -0.018, 17.656], [5.232, 4.474, 21.88], [5.433, 7.348, 18.67], [3.62, 2.908, 19.323], [1.702, 9.268, 19.631], [1.019, 1.879, 15.204], [5.223, 0.665, 23.395], [2.692, 1.348, 18.598], [9.446, -0.093, 14.758], [6.976, 1.812, 22.979], [7.116, 7.827, 16.468], [8.728, 9.724, 21.87], [8.696, 1.359, 12.578], [8.735, 5.918, 23.401], [3.486, 3.061, 21.391], [8.58, 8.079, 14.124], [3.484, 5.587, 21.587], [3.311, 4.396, 15.127], [4.489, 5.992, 15.953], [1.969, 4.155, 19.64], [6.633, 5.985, 14.404], [8.719, 3.108, 23.355], [6.974, 3.058, 21.394], [1.73, 9.729, 21.864], [8.406, 7.41, 18.736], [-0.022, 5.586, 21.586], [3.661, 8.305, 19.288], [8.395, 9.981, 17.016], [8.664, 1.435, 16.276], [8.571, 4.439, 19.744], [3.186, 9.064, 17.451], [8.753, 9.613, 19.705], [1.556, 4.928, 17.884], [5.357, 2.098, 18.652], [-0.024, 8.311, 21.386], [6.984, 7.065, 22.978], [2.869, 7.491, 16.147], [6.986, 8.31, 21.389], [6.993, 8.986, 18.437], [7.224, 7.689, 10.26], [9.474, 6.614, 16.231], [10.006, 9.524, 12.01], [2.394, 9.65, 13.934], [6.23, 7.716, 14.526], [4.79, 2.944, 14.63], [6.377, 9.574, 14.601], [2.528, 0.536, 15.803], [0.23, 8.926, 17.546], [8.13, 10.203, 12.905], [4.685, 1.285, 16.605], [5.147, 9.572, 19.75], [-0.197, 4.861, 15.04], [9.532, 8.553, 15.809], [3.663, 1.536, 12.455], [0.156, 1.067, 16.893], [-0.276, 4.335, 17.264], [8.773, 4.519, 11.81], [1.185, 8.341, 15.225], [6.94, 4.76, 17.706], [1.838, 5.747, 15.865], [3.022, 6.577, 18.186], [5.893, 10.044, 17.389]]}, "run_times": ["melt and quench of 2 cells with the learned potential PET-MAD, 64 runs (168 atoms): 3,967 to 7,503 s each on 4 vCPUs (AMD EPYC).", "r²SCAN relaxation, 128 runs (168 atoms): 435 to 2,648 s each on 16 vCPUs (AMD EPYC, Intel Xeon).", "HSE06 single point, 4 runs (168 atoms): 721 to 2,052 s each on 16 vCPUs (AMD EPYC, Intel Xeon)."]}